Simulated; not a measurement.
{"formula": "La2Y2Sn2O", "space_group": "I4/mmm", "property": "relaxed structure and formation energy", "method": {"name": "r²SCAN", "program": "dft", "known_error": "On alloys and other crystals with few anions or none in our tests, it missed measured formation enthalpies by 0.05 eV per atom and volumes by 1.5% on average. Its competing phases and elements may have used any of our builds. Put on one zero, their energies agreed within 0.13 meV per atom in nine of ten, but about one magnetic run in fifty ended in another state."}, "notes": ["A learned potential took the relaxation's first steps, and DFT finished it. No distortion of lower symmetry was looked for, except any that an order of spins or orbitals brings, so the crystal may be unstable against one.", "The values with spin–orbit coupling rest on a further run, with no atom moved and the spins started along c. All the others leave it out.", "The hull is built from a list of measured and predicted phases of these elements, in the same method. Most of those were relaxed by a learned potential and then loosely by DFT, which in a few left the potential's cell as it was.", "In our tests the cohesive energies of 22 transition metals missed by 0.4 eV per atom on average, and a compound carries its elements' errors in proportion.", "The states at the Fermi level are averaged over about 0.1 eV.", "Our list of phases has no other structure of this formula, so none was compared.", "r²SCAN can give a metal moments that are too large, or that the real one lacks, and can choose the wrong order."], "structure": {"cell": {"a": 4.657, "c": 17.518}, "sites": [["La", "4e", 0, 0, 0.1758], ["Y", "4c", 0, 0.5, 0], ["Sn", "4e", 0, 0, 0.3706], ["O", "2a", 0, 0, 0]], "relaxed_in": "r²SCAN", "before_relaxation": {"source": "a guess, made by putting other elements into another crystal's structure, and relaxing or resizing it with learned potentials", "space_group": "I4/mmm", "cell": {"a": 4.712, "c": 17.21}, "sites": [["La", "4e", 0, 0, 0.1745], ["Y", "4c", 0, 0.5, 0], ["Sn", "4e", 0, 0, 0.3699], ["O", "2a", 0, 0, 0]]}}, "values": {"formation_energy_eV_per_atom": -1.582, "energy_above_hull_meV_per_atom": 0, "cohesive_energy_eV_per_atom": 5.22, "band_gap_eV": 0.0, "states_at_fermi_level_per_eV_per_atom": 0.34, "unenhanced_sommerfeld_coefficient_mJ_per_K2_per_mol_of_atoms": 0.79, "density_g_per_cm3": 6.2, "volume_Å3_per_atom": 27.13, "magnetic_order": "ferromagnetic", "kind_of_order_is_decided_in_this_method": true, "net_moment_μB_per_formula_unit": 1.74, "formation_energy_with_spin_orbit_eV_per_atom": -1.584, "band_gap_with_spin_orbit_eV": 0.0, "states_at_fermi_level_with_spin_orbit_per_eV_per_atom": 0.32, "dimensions_of_bonding": 3, "is_polar": false, "nearest_neighbours_Å": {"Y–O": 2.33, "La–O": 3.08, "Y–Sn": 3.25}, "neighbours": {"La": "1 O at 3.08 Å, 5 Sn (4 at 3.39 and 1 at 3.41 Å) and 4 Y at 3.86 Å", "Y": "2 O at 2.33 Å (180° apart), 4 Sn at 3.25 Å, 4 Y at 3.29 Å and 4 La at 3.86 Å", "Sn": "4 Y at 3.25 Å and 5 La (4 at 3.39 and 1 at 3.41 Å)", "O": "4 Y at 2.33 Å and 2 La at 3.08 Å [OY₄La₂ octahedron, uneven bonds]"}, "lowest_mixture_of_other_formulas": [{"formula": "La4YSn3", "space_group": "I4/mcm", "share_of_atoms": 0.571, "formation_energy_eV_per_atom": -0.849, "structure_is_by_analogy": true}, {"formula": "Y2O3", "space_group": "Ia-3", "share_of_atoms": 0.238, "formation_energy_eV_per_atom": -3.871, "structure_is_from": "the Materials Project"}, {"formula": "Y5Sn3", "space_group": "P6_3/mcm", "share_of_atoms": 0.191, "formation_energy_eV_per_atom": -0.866, "structure_is_from": "the Materials Project"}], "energy_above_that_mixture_meV_per_atom": -10}, "notes_on_the_results": {"notes": ["The formation energy is relative to double hcp La, hcp Y (ferromagnetic in r²SCAN, unlike the real metal; the moments lower that metal by about 40 meV per Y atom), grey Sn and O₂ molecules.", "The relaxed crystal is itself among the listed phases, one built by analogy with a form of La₂Sc₂Sn₂O."]}, "run_times": {"relaxation_and_ground_state": ["The learned potential PET-MAD, first guess at the structure, which DFT may not use (7 atoms): 11 s on 4 vCPUs (AMD EPYC).", "r²SCAN single point, 8 runs: from 11 s (7 atoms, 243 k-points, light settings) to 64 s (14 atoms, 100 k-points, spin-polarised, light settings) on 4 vCPUs (Intel Xeon), summing to 4.4 min.", "r²SCAN single point, 5 runs (14 atoms, spin-polarised): from 16 s to 24 s (both of those: 100 k-points, light settings) on 16 vCPUs, summing to 1.7 min.", "r²SCAN relaxation, 2 runs (spin-polarised): 13 s (7 atoms, 243 k-points, 5 steps) and 38 s (14 atoms, 128 k-points, 4 steps) on 16 vCPUs (Intel Xeon).", "r²SCAN single point with band energies (7 atoms, 512 k-points, bands at 127 k-points, spin-polarised): 21 s on 16 vCPUs (Intel Xeon).", "r²SCAN single point with density of states (7 atoms, 147 k-points, 1,176-point k-mesh for the density of states, spin-polarised): 15 s on 16 vCPUs (Intel Xeon).", "r²SCAN+SOC single point with density of states (7 atoms, 147 k-points, 1,176-point k-mesh for the density of states): 27 s on 16 vCPUs (Intel Xeon).", "Together these used 76 vCPU-minutes."]}}